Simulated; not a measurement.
{"formula": "Hf3Fe8Al", "space_group": "R3m", "property": "magnetic ground state among collinear orders", "method": {"name": "r²SCAN", "program": "dft", "known_error": "On metals of V to Ni other than oxides and halides in our tests, it told rightly whether a magnet has a net moment or is an antiferromagnet in 82 of 96, made strong magnets' net moments 14% too large on average, and gave moments to 13 of 22 that have no magnetic order. Its competing phases and elements may have used any of our builds. Put on one zero, their energies agreed within 0.13 meV per atom in nine of ten, but about one magnetic run in fifty ended in another state."}, "notes": ["The moments are spins alone, and a site's is that within a sphere whose radius is about 0.4 of its atom's shortest bond.", "A label such as Hf1 counts that element's sites, in the structure's order.", "The values with spin–orbit coupling rest on a further run, with no atom moved and the spins started along c. All the others leave it out.", "The polarisation is averaged over about 0.1 eV.", "Moments that are too large can reverse the polarisation's sign, as they do in iron.", "r²SCAN puts the magnetic metals Cr, Fe and Co too low in energy beside many of their compounds, so one that has been made can seem unstable, most of all where that element is among its competing phases.", "In our tests r²SCAN made most magnetic metals' net moments too large, a few by over half. A weak moment can be several times too large, and even a large one may not be real."], "caution": "Some of these results are doubtful; see the notes after them.", "values": {"magnetic_order": "ferrimagnetic", "kind_of_order_is_decided_in_this_method": true, "net_moment_μB_per_formula_unit": 15.03, "magnetisation_T": 1.04, "site_moments_μB": {"Hf1": -0.56, "Hf2": -0.56, "Hf3": -0.53, "Fe1": 2.36, "Fe2": 2.43, "Fe3": 2.41, "Fe4": 2.36, "Al": -0.15}, "spin_polarisation_at_fermi_level_percent": 13, "with_spin_orbit": {"sizes_of_spin_moments_μB": {"Hf": 0.54, "Fe": 2.38}, "net_spin_moment_μB_per_formula_unit": 15.03}, "without_it_on_the_same_k_points": {"sizes_of_spin_moments_μB": {"Hf": 0.55, "Fe": 2.38}, "net_spin_moment_μB_per_formula_unit": 14.99}, "list_of_orders": [{"order": "parallel spins on Fe1, Fe2, Fe3 and Fe4 with Hf1, Hf2 and Hf3 opposed", "energy_meV_per_magnetic_atom": 0}, {"order": "spins opposed in all of the Fe1–Fe4 pairs at 2.43 Å, none of the Fe1–Fe3 pairs at 2.45 Å, none of the Fe2–Fe3 pairs at 2.47 Å and none of the Fe2–Fe4 pairs at 2.47 Å", "energy_meV_per_magnetic_atom": 40}, {"order": "spins opposed in none of the Fe1–Fe4 pairs at 2.43 Å, all of the Fe1–Fe3 pairs at 2.45 Å, none of the Fe2–Fe3 pairs at 2.47 Å and none of the Fe2–Fe4 pairs at 2.47 Å", "energy_meV_per_magnetic_atom": 69}]}, "structure": {"cell": {"a": 4.914, "c": 24.053}, "sites": [["Hf", "3a", 0, 0, 0], ["Hf", "3a", 0, 0, 0.1271], ["Hf", "3a", 0, 0, 0.5055], ["Fe", "3a", 0, 0, 0.3143], ["Fe", "3a", 0, 0, 0.8147], ["Fe", "9b", 0.167, 0.833, 0.3974], ["Fe", "9b", 0.1674, 0.8326, 0.8988], ["Al", "3a", 0, 0, 0.6287]], "relaxed_in": "r²SCAN", "starting_structure": "a calculated one, made by putting other elements into a structure from the Materials Project or the Crystallography Open Database and relaxing it with the learned potential PET-OMat"}, "ground_state": {"method": "r²SCAN", "program": "dft", "energy_above_hull_meV_per_atom": 18}, "notes_on_the_results": {"notes": ["By their coarse meshes of k-points, the list's energies can be several meV off.", "This is the lowest state found from 27 collinear starts. The list's distances and energies, per Fe, are from rougher runs with fewer k-points, on the structure relaxed from parallel spins. With the two compared states relaxed and with the full k-points, the best other state whose large spins aren't parallel lies 35 meV per Fe higher. The best other state turns over less often than the simplest orders do, as with two layers up and two down, or unevenly, as with one spin in four. Against parallel spins, the lowest of the simplest lies at +104 meV per Fe with the full k-points. The list leaves out further states, from +85 up."]}}